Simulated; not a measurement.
{"step": "CHCHCHO* + O* → CHCHCO* + OH*", "face": "Cu(111)", "about": "Part of a network of reactions for the thermal atomic layer deposition of Cu on itself. The slab was cut from the crystal at rev-vdW-DF2's lattice (a = 3.608 Å), and is 6.2 Å thick, with its lowest 50% of atoms held. In rev-vdW-DF2's tests of this slab with Cl, CO and an adatom, a finer k-mesh than the energies' moved an energy of adsorption by up to 0.02 eV (1.4%), a wider cell (where the site was the same) by 0.03 eV (2.2%), and more held layers by 0.04 eV (3.0%), where the percentages are of those energies' mean size.", "method": "Plane-wave PAW DFT in our DFT code. rev-vdW-DF2 made the structures and vibrations, from starts that learned potentials proposed, and r²SCAN+rVV10, optB88-vdW and RPBE are single points on those structures. optB88-vdW is close kin to rev-vdW-DF2, so their agreement shows little, and RPBE has no dispersion, so it binds large fragments too weakly. A star marks what is adsorbed. Each fragment is alone in its cell on a clean face, where a film that grows is crowded and rough. Energies are electronic, with no zero-point energy unless they say so. The slab is Cu64, with its lowest 32 atoms held, in a cell of 0.90 nm² by 22.5 Å, with a dipole correction. Its k-mesh is 2×2 shifted for structures and 4×4 shifted for energies, which are extrapolated from a Gaussian smearing of 0.2 eV. Each energy had a search for lower electronic states. rev-vdW-DF2's also tested for a magnet, and the other methods have spin only where it found one. Wavenumbers are with the slab held still, so by the reduced mass the stretch of a bond to one of its atoms is too low, by up to about half where that atom is much the lighter. Reactants and products are each at their lowest found, and apart, from runs that aren't among those timed here. Atoms count as bonded within 1.22 times the sum of their covalent radii plus 0.1 Å, and hollows of different stacking aren't told apart.", "search": "The learned potential PET-MAD began 18 scans and 40 guesses with the bonds half made, and refined the lowest, which it also tried at 24 other places. Another learned potential climbed from 32 copies of the lowest tops. DFT tried 3 of the lowest paths, and a lower one may exist. Moves between sites and conformers are taken to be faster than the step. One calculator jumped between all these structures, which is the likely cause of any warning on its trajectory's energy.", "known_errors": ["Against 15 barriers of small molecules on Ru, Rh, Ir and NiAl, derived from measurements (three are those of functionals that match molecular beams, one of them RPBE), the mean absolute error was 0.41 eV (46% of the mean size) in rev-vdW-DF2, 0.50 (55%) in r²SCAN+rVV10, 0.35 (39%) in optB88-vdW and 0.16 (18%) in RPBE. On average rev-vdW-DF2 put the 7 from the gas 0.56 eV (77%) too low, the 5 splittings on the surface 0.29 eV (31%) too low and the 3 recombinations 0.28 eV (22%) too high. In rev-vdW-DF2, 29 differences between them of over 0.2 eV (0.87 on average) were 58% off, and 86% had the right sign. So rev-vdW-DF2 missed our pass mark (0.2 eV and 25%, with differences under 50% off and 85% right in sign). RPBE met it. Trends between faces are barely tested. No measured case had a halogen, a precursor or a large ligand, or was on Mo or a silicide.", "A random 162 steps were searched again on PET-MAD alone, about three times as hard and from another seed. In rev-vdW-DF2 its top was over 0.1 eV lower (about 14% of a typical barrier) in 24, and that much higher in 11. Only 10 of the lower ones were converged saddles that lead to the products, and those were at most 0.5 eV lower.", "As a test of the program alone, VASP made r²SCAN+rVV10 single points on the same structures for 1099 steps of smaller fragments without spin. Its barriers differed from our DFT code's by a mean 0.004 eV (0.6% of their mean size), and by at most 0.03."], "outcome": "The top is a saddle that was converged on DFT's forces, with a negative curvature along its mode. DFT relaxations from its two sides gave the structures before and after it. Those could stop at 0.05 eV/Å, so either may be a shelf and no true minimum.", "top_above_the_reactants_eV": {"rev-vdW-DF2": 1.19, "r²SCAN+rVV10": 1.2, "optB88-vdW": 1.28, "RPBE": 1.36, "range": "0.17 eV, 14% of their mean size (0.09 eV without RPBE)"}, "reaction_energy_eV": {"rev-vdW-DF2": -0.07, "r²SCAN+rVV10": -0.07, "optB88-vdW": -0.02, "RPBE": -0.05, "range": "0.05 eV, of values near zero (0.05 eV without RPBE)", "signs": "too near zero to tell"}, "rates": {"about": "By transition-state theory, at kT/h over the highest in free energy of the top and the two sides, with no tunnelling, diffusion or count of equivalent paths. Where two fragments meet, a constant is per site, and is to be multiplied by both coverages. The adsorbate's atoms vibrate harmonically on a rigid slab, with imaginary modes and those under 50 cm⁻¹ raised to that, which understates the entropy of what is loosely bound.", "°C": [200, 300, 400], "forward": {"rev-vdW-DF2_zero_point_change_to_the_top_eV": -0.17, "rev-vdW-DF2_prefactor_over_the_top_at_300_°C_per_s": "4.5e+12", "log10_rate_constant_per_s": {"rev-vdW-DF2": [1.8, 3.8, 5.1], "r²SCAN+rVV10": [1.7, 3.7, 5.1], "optB88-vdW": [0.8, 2.9, 4.4], "RPBE": [-0.1, 2.2, 3.8], "range": [1.9, 1.6, 1.3], "range_without_RPBE": [1.0, 0.9, 0.7]}}, "backward": {"rev-vdW-DF2_zero_point_change_to_the_top_eV": -0.13, "rev-vdW-DF2_prefactor_over_the_top_at_300_°C_per_s": "1.1e+12", "log10_rate_constant_per_s": {"rev-vdW-DF2": [0.0, 2.1, 3.6], "r²SCAN+rVV10": [-0.1, 2.0, 3.5], "optB88-vdW": [-0.5, 1.7, 3.2], "RPBE": [-1.6, 0.7, 2.4], "range": [1.6, 1.4, 1.2], "range_without_RPBE": [0.5, 0.4, 0.4]}}}, "in_rev-vdW-DF2": {"apart": {"CHCHCHO*": "C to 3 Cu; O to 1 Cu", "O*": "O to 3 Cu", "CHCHCO*": "C to 3 Cu; C to 1 Cu", "OH*": "O to 3 Cu"}, "along_the_path": {"before": {"eV_against_the_top_on_the_structures_mesh": -0.63, "parting_C5–H6_Å": 1.11, "forming_H6–O8_Å": 2.22, "bonded": "C to 3 Cu; C to 1 Cu; O to 1 Cu; O to 3 Cu"}, "top": {"eV_against_the_top_on_the_structures_mesh": 0.0, "parting_C5–H6_Å": 1.38, "forming_H6–O8_Å": 1.31, "bonded": "C to 3 Cu; C to 1 Cu (×2); H to 1 Cu; O to 1 Cu; O to 2 Cu"}, "after": {"eV_against_the_top_on_the_structures_mesh": -1.31, "parting_C5–H6_Å": 2.79, "forming_H6–O8_Å": 0.98, "bonded": "C to 3 Cu; C to 1 Cu; O to 3 Cu"}}, "at_the_top": {"bonds_to_the_slab_Å": {"C1–Cu(s)": [1.98, 2.17, 2.35], "C3–Cu(s)": [2.27], "C5–Cu(s)": [2.14], "H6–Cu(s)": [1.86], "O7–Cu(s)": [2.13], "O8–Cu(s)": [1.91, 1.92]}, "own_bonds_Å": {"C1–H2": 1.11, "C1–C3": 1.4, "C3–H4": 1.1, "C3–C5": 1.46, "C5–H6": 1.38, "C5–O7": 1.28}, "bader_charge_e": -1.53, "bader_charges_e": {"C1": -0.35, "H2": 0.03, "C3": -0.09, "H4": 0.06, "C5": 0.51, "H6": 0.36, "O7": -1.07, "O8": -0.98}, "work_function_eV": {"clean": 5.02, "with_it": 5.08}, "d_band_centre_of_the_bonded_atoms_when_clean_eV": -2.44, "largest_move_of_a_slab_atom_Å": 0.13, "wavenumbers_cm-1": "1511i 89 133 174 182 255 272 354 361 398 445 508 579 723 898 973 1123 1194 1221 1234 1350 1359 2912 2991", "structure_Å": "C1 0.00 0.00 1.63; H2 0.05 0.96 2.17; C3 -0.88 -0.90 2.23; H4 -1.50 -0.61 3.09; C5 -0.99 -2.29 1.81; H6 0.22 -2.94 1.68; O7 -2.01 -3.01 2.09; O8 1.31 -3.58 1.33; Cu(s) -1.44 -0.47 0.07; Cu(s) 1.18 -0.45 0.10; Cu(s) -0.14 1.70 0.01; Cu(s) -0.18 -2.73 -0.12; Cu(s) -2.72 -2.78 0.10; Cu(s) 1.12 -5.02 0.10; Cu(s) 2.48 -2.69 0.10"}}, "run_times": ["a search for a fragment's poses with the learned potential PET-MAD (71 atoms): 466 s on 16 vCPUs (AMD EPYC).", "a search for a step's saddles with the learned potential PET-MAD (72 atoms): 1,436 s on 16 vCPUs (Intel Xeon).", "rev-vdW-DF2 search for a saddle and its ends in our DFT code, with the learned potential PET-MAD choosing the steps (72 atoms): 702 s on 16 vCPUs (AMD EPYC).", "rev-vdW-DF2 relaxation of a slab in our DFT code (64 atoms): 33 s on 16 vCPUs (AMD EPYC).", "rev-vdW-DF2 single point on a slab in our DFT code, with a search for lower electronic states, 3 runs (64 to 72 atoms): 61 to 402 s each on 16 vCPUs (AMD EPYC, Intel Xeon).", "r²SCAN+rVV10 single point on a slab in our DFT code, with a search for lower electronic states, 2 runs (64 to 72 atoms): 156 to 255 s each on 16 vCPUs (AMD EPYC).", "optB88-vdW single point on a slab in our DFT code, with a search for lower electronic states, 2 runs (64 to 72 atoms): 51 to 135 s each on 16 vCPUs (AMD EPYC).", "RPBE single point on a slab in our DFT code, with a search for lower electronic states, 2 runs (64 to 72 atoms): 42 to 89 s each on 16 vCPUs (AMD EPYC, Intel Xeon).", "searches for saddles and their ends with a learned potential, and not DFT (72 atoms): 27 s on one shared H100.", "rev-vdW-DF2 force constants of an adsorbate by finite differences in our DFT code, 2 runs (72 atoms): 312 to 451 s each on 16 vCPUs (AMD EPYC, Intel Xeon)."]}